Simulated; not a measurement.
{"formula": "Sc2MoMn3", "space_group": "C2/m", "property": "magnetocrystalline anisotropy and orbital moments", "method": {"name": "r²SCAN with spin–orbit coupling, in the projected form, by second variation, summed by tetrahedra, without the spins' canting", "program": "dft", "known_error": "On 20 ferromagnetic metals in our tests, given their measured structures and orders, it had the measured easy direction for 16 and the anisotropy constant within a factor of two for 10, but another order can reverse its sign. r²SCAN has no unique form for spins that can tilt. On 60 random magnets with small cells, in the DFT code but with smearing, older PAW data and coarser k-meshes, the spin–orbit part in its multicollinear form, which we trust less, differed from the projected form's by a median of 21%, and had the other sign for 6."}, "notes": ["The anisotropy is for 0 K, and includes the dipolar energy. We haven't tested the orbital moments against measurements.", "The remaining notes are on the crystal's structure and ground state.", "r²SCAN can give a metal moments that are too large, or that the real one lacks, and can choose the wrong order.", "r²SCAN's large moments on Mn made several metals' volumes over 5% too large in our tests."], "caution": "The crystal's structure or ground state is in some doubt; see the notes after the results.", "structure": {"cell": {"a": 9.134, "b": 5.228, "c": 5.15, "beta": 124.24}, "sites": [["Sc", "4i", 0.3751, 0, 0.6267], ["Mo", "2a", 0, 0, 0], ["Mn", "2c", 0, 0, 0.5], ["Mn", "4e", 0.25, 0.25, 0]], "relaxed_in": "r²SCAN", "starting_structure": "a calculated one from the Alexandria database"}, "values": {"anisotropy_constant_MJ_per_m3": 1.04, "anisotropy_energy_meV_per_magnetic_atom": 0.22, "easy_axis": "[1 0 −0.04]", "direction_is_clear_of_the_k_point_error": true, "orbital_moments_μB": {"spins along [1 0 −0.04]": {"Sc": -0.002, "Mo": 0.009, "Mn1": 0.004, "Mn2": 0.003}, "spins along [0.33 0 1]": {"Sc": -0.001, "Mo": 0.005, "Mn1": 0.006, "Mn2": 0.004}}}, "ground_state": {"method": "r²SCAN", "program": "dft", "energy_above_hull_meV_per_atom": 71, "magnetic_order": "antiferromagnetic"}, "notes_on_the_results": {"notes": ["In the calculated order, spins are opposed in all of the Mn2–Mn2 pairs at 2.61 Å and in half of the Mn1–Mn2 pairs at 2.63 Å. An element's sites are numbered as they come in the structure. The real crystal's pattern can be another.", "Spin–orbit coupling is added to the collinear state by second variation. In r²SCAN the spin moments within atomic spheres are Sc ±0.07, Mo ±0.58, Mn1 ±3.17, Mn2 ±3.32 μB. The magnetic atoms are taken to be those of Mn1 and Mn2.", "The easiest direction is [1 0 −0.04]. Spins along [0.33 0 1] cost 0.220 meV per magnetic atom more, and along b, the hardest, 0.226. The barrier between the first two is K = 1.04 MJ/m³, to within about 0.02 from the k-points and how they are summed.", "In meV per magnetic atom, the energy along [0.33 0 1] less that along [1 0 −0.04] is made of +0.210 from spin–orbit coupling in second variation with smearing, +0.006 from removing the smearing and +0.005 from the dipolar fields between the atoms (without a sample's shape). Half the change in each element's spin–orbit energy is Sc +0.001, Mo +0.187, Mn +0.022. That splits what two elements cause together equally between them, and would add up to the first part if second order were exact.", "Orbital moments are means over a site's atoms, projected on orthogonalised (Löwdin) atomic orbitals, in second variation, and positive where parallel to the atom's spin.", "The dipolar part is summed over the spin density of the run without spin–orbit coupling. It leaves out each atom's field on itself, taking an atom to be all the points that lie nearest to it.", "In its projected form, r²SCAN sees the spin density only along the direction that is being tested, so a tilt of the spins away from that direction has no exchange field. Symmetry lets the spins cant when they lie along some of these directions. The projected form leaves out the energy of that canting, which can exceed the whole anisotropy, and reverse its sign.", "The finest k-mesh has 1,536 points. The directions' energies are summed on it by tetrahedra, which have no smearing but converge more slowly with the k-mesh. The density, the spin and orbital moments and the elements' shares have a Gaussian smearing of 0.1 eV. The PAW data and the cutoff, of 528 eV, are the defaults of the DFT code.", "The remaining notes are on the crystal's structure and ground state.", "In its magnetic order, a distortion shifts atoms by up to 0.06 Å, which is averaged out in the structure that is given."]}, "run_times": {"this_property": ["r²SCAN single point (12 atoms, 192 k-points, spin-polarised): 37 s on 8 vCPUs (Intel Xeon).", "NumPy and SciPy, dipolar sum over the spin density: 5 s on 8 vCPUs (Intel Xeon).", "r²SCAN single point with force-theorem magnetic anisotropy, continued from the converged state (12 atoms, 192 k-points, 1,536-point k-mesh for the non-self-consistent bands, spin-polarised): 10 min on 8 vCPUs (Intel Xeon).", "Together these used 87 vCPU-minutes."]}}